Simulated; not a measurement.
{"film": "amorphous In–Ga–Zn oxide (In:Ga:Zn = 1:1:4)", "defect": "one added H", "method": "Plane-wave PAW DFT in VASP 6.6.1, with the potentials In_d, Ga_d_GW, Zn, O and H, at 450 eV, in a periodic amorphous cell of about 72 metal atoms, made self-consistent at the one k-point (¼, ¼, ¼). Each run begins with a rough one in PBEsol, which in a charged cell gives a BRMIX warning, as it starts from neutral atoms. Every run is a single point at a structure that r²SCAN relaxed in our DFT code, in a cell that a learned potential had quenched. A defect's structure is a minimum from a search about one site. It needn't be the lowest there, nor its charge the stable one. The cell has one defect for about 100 O, and a uniform background cancels any charge. Its O are matched to the perfect film's by the least movement, which also names any vacant site, and a distance from the defect is from the nearest of that site and its H. r²SCAN and LAK are meta-GGAs, and HSE06 is a screened hybrid. A shift is a core electron's binding energy, as XPS sees it, less its element's mean in the perfect cell. An initial-state shift has no hole, and is that of the depth of r²SCAN's 1s level, for the metals too. A shift with the hole comes from the cost in total energy of taking an electron from one atom's O 1s, In 3d, Ga 2p or Zn 2p shell and out of the cell, while the valence electrons relax, without spin, and the atoms and the other core electrons are held. That cost less the 1s level's depth is set against its mean over eight O, or two atoms of that metal, drawn at random from the perfect cell, and the difference is added to the initial-state shift. A defect's cell is aligned with the perfect one on the levels of the half of the atoms that lie furthest from the defect. The atoms described are any hydroxyl's O, the nearest metal to any H on metal and, where electrons are trapped, the nearby metal or pair of metals whose spheres gain most s electrons in r²SCAN. Beside an H, those must also match the metals that hold the electrons in our DFT code. If that leaves no O or no metal, the most changed one is added, which is that within 4 Å whose 1s level the defect moves most, up or down. In, Ga and Zn count as bonded to O within 2.65, 2.35 and 2.5 Å, and to H within 2.45, 2.2 and 2.25, and H to O within 1.3.", "film's_making": "The film is modelled by 6 cubic, periodic and stoichiometric cells of 156 atoms, with no surface and no hydrogen of their own. A learned potential cooled each from a melt, at 10 K/ps from 1,900 to 700 K, at no pressure. 2 more of this film's cells were dropped for beginning to crystallise. r²SCAN relaxed the cells to zero pressure, though a cube keeps a shear stress of about 1 GPa, and aged them: it put a vacancy (neutral, and +2) or a proton at each O, or a hydride beside each metal atom, relaxed, undid that and relaxed again, and kept any form that was over 0.04 eV lower with no O–O or metal–metal bond. A wider search can still find lower ones. A sputtered or ALD film isn't made so, and its structure may differ.", "known_errors": "An initial-state shift can have the wrong sign beside a defect: in our first 450 or so defects, r²SCAN's hole added 0.4 to 1.0 eV at a hydroxyl, and took 0.3 to 1.0 eV from a metal with trapped electrons, 0.2 ± 0.1 from a hydride's metal and 0.1 ± 0.2 from an O beside a vacancy. Beside a charged defect that was alone, with no free carriers, the shifts would be roughly 0.2 eV higher for each positive charge and lower for each negative one, which can be 100% of them, and that isn't added. The few drawn atoms leave the zero of the shifts with a hole unsure by about 0.04 eV, or 8% of a shift of 0.5 eV. In five defects' cells, a cutoff of 600 eV or four k-points moved r²SCAN's shifts by at most 0.01 eV, or 2% of their mean size. Between gases, such shifts were within about 5% of those of PySCF with all electrons, though each metal had only two or three gases. No larger cell was tried, and no second code has repeated a film.", "lab_check": "Against hydroxyls' measured O 1s shifts in eight crystalline hydroxides and oxyhydroxides, r²SCAN's were 14% (0.16 eV) off on average, mostly too small, which passes our bar of 25%. LAK's and HSE06's were 12% off. In amorphous InGaZnO₄, ZnGa₂O₄ and ZnAl₂O₄, seven separations of O 1s from a metal's line, less the same in that metal's own oxide, were 92% (0.23 eV) off in r²SCAN, which misses that bar, though the sources themselves scatter by 0.1 to 0.3 eV. The shifts of metal–metal bonds in GaSe and InSe had the right sign and were 33% too small, but are too few for a test. No shift at a vacancy or a hydride was checked.", "series": "XPS shifts: added H atoms in amorphous In–Ga–Zn oxide (In:Ga:Zn = 1:1:4)", "cell": {"name": "cell 4, site 118", "atoms_with_no_defect": "In12 Ga12 Zn48 O84", "side_Å": 12.52, "film's_density_g/cm³": 5.7}, "charge": "−1", "hydrogen_is": "H on metal", "atoms_within_4_Å_of_the_defect_or_described_below,_by_their_numbers_in_this_cell,_xyz_in_Å": "H 156: 0.00 0.00 0.00; In 7: -1.70 -0.23 0.46; Ga 19: -0.02 -1.44 -1.86; O 90: 1.05 -2.14 -0.59; Zn 68: 2.31 -1.11 0.52; O 146: -2.10 1.24 -1.21; Zn 53: -0.34 1.87 -1.95; O 144: 1.13 2.39 -0.90; O 76: -1.88 -1.61 -1.54; O 116: -0.06 0.11 -2.94; O 152: 1.47 -1.64 2.16; O 149: -1.82 0.85 2.35; O 141: -1.76 -1.99 1.76; Ga 20: 2.68 1.52 -1.06; In 8: 0.09 -3.02 1.30; O 155: 3.19 0.66 0.49; O 118: 1.03 1.37 2.86; Zn 34: -0.57 2.36 2.53; Ga 18: 1.38 -0.32 3.46; Zn 59: 2.64 1.92 2.04; In 2: -2.39 0.05 -3.03; O 132: -3.81 0.15 0.67; O 81: -0.91 3.64 1.05; O 72: 2.82 0.67 -2.71", "about_this_form": ["This form came from a search for H on metal, which usually isn't the lowest at this charge: in r²SCAN a hydroxyl beside a metal–metal bond is often lower."], "atoms": [{"line": "O 1s of atom 90", "is": "the most changed O within 4 Å", "neighbours_(and_how_many_O_each_metal_has)": "Ga at 1.80 Å (4 O), Zn at 1.97 Å (4 O), In at 2.30 Å (6 O)", "from_the_defect_Å": 2.45, "in_the_perfect_film": "Ga at 1.82 Å (4 O), Zn at 2.00 Å (4 O), In at 2.25 Å (6 O), In at 2.57 Å (6 O)", "moved_from_there_Å": 1.31, "initial-state_shift_in_r²SCAN_eV": -0.3, "of_which_the_change_from_the_perfect_film_eV": -0.85, "shift_with_the_hole_eV": {"r²SCAN": -0.31, "LAK": -0.3, "HSE06": -0.31}}, {"line": "In 3d of atom 7", "is": "the nearest metal to an H on metal", "neighbours": "O at 2.15, 2.18, 2.19, 2.26 and 2.43 Å; H at 1.77 Å; nearest metal Zn at 3.10 Å", "from_the_defect_Å": 1.77, "in_the_perfect_film": "O at 2.16, 2.17, 2.19, 2.19, 2.25 and 2.36 Å; nearest metal Ga at 3.01 Å", "moved_from_there_Å": 0.24, "initial-state_shift_in_r²SCAN_eV": -0.09, "of_which_the_change_from_the_perfect_film_eV": -0.4, "shift_with_the_hole_eV": {"r²SCAN": -0.24, "LAK": -0.24, "HSE06": -0.28}}], "other_atoms_within_4_Å": {"columns": "the atom (and its neighbours), its distance from the defect in Å, its initial-state shift in r²SCAN, and the change in that from the perfect film, in eV", "rows": ["Ga 19 (4 O) 2.35 0.44 -0.32", "Zn 68 (4 O) 2.62 -0.34 -0.19", "O 146 (In3Zn2, was In3Zn) 2.72 -0.18 -0.24", "Zn 53 (4 O) 2.73 -0.08 -0.04", "O 144 (GaZn2) 2.79 -0.46 -0.08", "O 76 (In2GaZn) 2.91 0.43 -0.06", "O 116 (InGaZn2) 2.94 0.74 0.00", "O 152 (InGaZn) 3.08 -0.54 -0.16", "O 149 (In2Zn2) 3.09 -0.21 -0.32", "O 141 (In3, was In3Zn) 3.19 -0.13 -0.33", "Ga 20 (4 O) 3.26 -0.27 0.00", "In 8 (6 O) 3.29 0.13 -0.25", "O 155 (GaZn2, was GaZn3) 3.29 0.26 0.03", "O 118 (GaZn2) 3.33 -0.33 -0.06", "Zn 34 (4 O) 3.50 -0.50 -0.07", "Ga 18 (4 O) 3.74 -0.60 -0.07", "Zn 59 (4 O) 3.85 -0.28 0.03", "In 2 (6 O) 3.86 -0.14 -0.04", "O 132 (In3Zn) 3.87 0.05 0.03", "O 81 (Zn4) 3.89 -0.58 0.00", "O 72 (GaZn3) 3.97 0.27 0.01"]}, "initial-state_shifts_in_r²SCAN_of_the_cell's_84_O": {"mean_change_from_the_perfect_film_of_the_13_within_4_Å_eV": -0.16, "greatest_eV": {"here": 1.01, "at_the_same_sites_in_the_perfect_film": 1.42}, "number_over_+0.8_eV": {"here": 3, "at_the_same_sites_in_the_perfect_film": 3}}, "rough_addition_to_the_shifts_beside_the_defect_if_it_were_alone,_with_no_background_or_free_carriers,_as_a_point_charge_in_the_film's_calculated_static_permittivity_eV": -0.22, "mean_seconds_for_one_hole_on_16_vCPUs,_with_the_last_two_starting_from_r²SCAN's_orbitals": {"the start in PBEsol": 207, "r²SCAN": 334, "LAK": 395, "HSE06": 2198}, "run_times": ["r²SCAN ground state, with core levels and field gradients, in VASP, 2 runs (156 to 157 atoms): 530 to 666 s each on 16 vCPUs (AMD EPYC).", "single points with a core hole in r²SCAN, then LAK, then HSE06, in VASP, 2 runs (157 atoms): 3,080 to 3,194 s each on 16 vCPUs (AMD EPYC, Intel Xeon).", "LAK ground state, with core levels and field gradients, in VASP (157 atoms): 924 s on 16 vCPUs (AMD EPYC).", "HSE06 ground state, with core levels and field gradients, in VASP (157 atoms): 2,713 s on 16 vCPUs (AMD EPYC)."]}